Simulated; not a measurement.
{"formula": "Ca5Pd4Pt", "space_group": "P4/mmm", "property": "electric field gradients and quadrupole couplings", "method": {"name": "r²SCAN", "program": "our DFT code", "known_error": "In our tests on 74 crystals, 83 quadrupole couplings of various elements lay typically 10% from the measured ones, and within 25% four times in five, though small ones can be far off."}, "notes": ["The gradients are for atoms at rest. Vzz is the tensor's principal value of largest size. A coupling is the size of eQVzz/h, for the isotope's tabulated quadrupole moment Q (Stone, IAEA, INDC(NDS)-0833, 2021). A site's number counts its element's sites in the structure's order. The gradients are calculated with harder PAW data than usual, which can change the gradients at elements other than Pt by about a tenth.", "Spin–orbit coupling is left out, which can move the gradients at and beside Pt. In our tests it moved some heavy elements' by next to nothing, and Bi's in Bi₂Se₃ by over half.", "The gradient at Pt is what is left of large parts that cancel. In our repeats of gradients over 0.3 × 10²¹ V/m² that passed our other checks, our DFT code's and VASP's sizes differed by over a quarter at 3 of 36 sites of Pd and 12 of 55 of Pt."], "caution": "Some of these results are doubtful; see the notes after them.", "structure": {"cell": {"a": 3.499, "c": 17.449}, "sites": [["Ca", "1a", 0, 0, 0], ["Ca", "2g", 0, 0, 0.2011], ["Ca", "2g", 0, 0, 0.4031], ["Pd", "2h", 0.5, 0.5, 0.1005], ["Pd", "2h", 0.5, 0.5, 0.3011], ["Pt", "1d", 0.5, 0.5, 0.5]], "relaxed_in": "r²SCAN", "starting_structure": "a calculated one from the Alexandria database"}, "values": {"sites": {"Ca1": {"Vzz_1e21_V_per_m2": -0.02}, "Ca2": {"Vzz_1e21_V_per_m2": -0.12, "asymmetry": 0.0, "isotope": "43Ca", "quadrupole_coupling_size_MHz": 0.115, "highest_NQR_line_MHz": 0.025}, "Ca3": {"Vzz_1e21_V_per_m2": 0.21, "asymmetry": 0.0, "isotope": "43Ca", "quadrupole_coupling_size_MHz": 0.21, "highest_NQR_line_MHz": 0.045}, "Pd1": {"Vzz_1e21_V_per_m2": null}, "Pd2": {"Vzz_1e21_V_per_m2": null}}}, "ground_state": {"method": "r²SCAN", "program": "our DFT code", "energy_above_hull_meV_per_atom": 19, "magnetic_order": "none"}, "notes_on_the_results": {"notes": ["In 10²¹ V/m², Vzz comes out as +0.04 (asymmetry 0.00) at Pd1 and −0.3 (asymmetry 0.00) at Pd2. That isn't given as a value, since it changes much with the k-points.", "At Pt, a coarser mesh of k-points changes the gradient by 25%.", "By Löwdin's projections, Pt's d orbitals hold 9.23 electrons, and dxy + dx²−y² − (dxz + dyz)/2 − dz² is +0.01, with z along the axis of Vzz. These counts move charge from anions to cations, so they compare only between sites with like neighbours, and to about 0.03 electron. A positive imbalance makes Vzz more positive, but uneven p orbitals, which aren't counted, often outweigh it.", "At Ca1, Ca2 and Ca3, a coarser mesh of k-points may change the gradient by up to a quarter, or by 0.04 × 10²¹ V/m² where it is small.", "At Ca1 the asymmetry comes out as 0.00, and 43Ca's coupling and highest NQR line as 0.021 and 0.004 MHz. Only Vzz is given as a value, and it shows only that the gradient is near zero, since in a metal so small a one may be mostly the k-mesh's noise."]}, "run_times": {"this_property": ["Our DFT code, r²SCAN single point with electric field gradients, 2 runs (10 atoms, 800 eV cutoff): 34 s (900 k-points) and 53 s (1,944 k-points) on 16 vCPUs (AMD EPYC).", "Our DFT code, r²SCAN single point (10 atoms, 392 k-points): 38 s on 4 vCPUs (AMD EPYC).", "Together these used 26 vCPU-minutes."]}}